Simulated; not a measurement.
{"formula": "CaAgScS3", "space_group": "P2_1/m", "property": "point defect", "of": {"defect": "Fe on Sc's site"}, "method": {"name": "r²SCAN supercell at one k-point, searched from several starting structures in PBEsol, corrected for its size, and set against HSE06's band edges", "program": "VASP 6.6.1, with our DFT code for the band edges and the permittivity, and pydefect 0.10.1 for the correction", "known_error": "Twenty-nine levels of Ti to Cu, nearly all in tetrahedral semiconductors, were 0.2 eV from measured ones on average, but both in gaps of over 3.5 eV were 0.8 too high; formation energies were 0.5 eV off for Schottky and Frenkel pairs, nearly all in halides, and a like calculation of neutral oxygen vacancies was 0.8 eV off."}, "notes": ["Charges from +1 to −3 were calculated, in a supercell of 48 atoms whose images lie 10.0 Å apart. There, at one mean-value k-point, away from Γ, VASP relaxed 29 defect structures with PBEsol, and then, with r²SCAN, the best at each charge that the defect held. A relaxation stops, often at its first step in the second functional, once it is predicted to gain under 4 meV more in the first or 8 meV in the second, and that gain is counted. One that runs out of steps may have up to 50 meV left. The size correction (after Kumagai and Oba) uses a static permittivity of 16 to 30 by axis.", "The remaining notes are on the crystal's structure and ground state.", "r²SCAN puts Cu's and Ag's filled d levels too high, so such a compound's gap is typically 0.6 to 1.1 eV too narrow, and can close."], "caution": "Some of these results are doubtful; see the notes after them.", "values": {"host_band_gap_eV": 1.56, "stable_charges": [0, -1, -2], "transition_levels": [{"charges": "0/-1", "above_valence_band_eV": 0.55, "below_conduction_band_eV": 1.01}, {"charges": "-1/-2", "above_valence_band_eV": 1.5, "below_conduction_band_eV": 0.06}], "formation_energy_with_fermi_level_at_valence_band_top_eV": {"+1": 1.01, "0": 0.59, "-1": 1.14, "-2": 2.64, "-3": 4.69}, "formation_energy_with_fermi_level_in_mid_gap_eV": 0.36, "growth_for_these_energies": {"favours_the_defect": "most", "chemical_potentials_from_elements_at_0_K_eV": {"Fe": -0.96, "Sc": -4.9}, "in_equilibrium_with": ["the phases into which the crystal would decompose, in its place", "solid AgScS₂ from the Materials Project", "solid AgFeS₂ from the Materials Project"]}, "unpaired_electrons": {"0": 5, "-1": 4, "-2": 3}, "capture_of_a_carrier": {"charge_before": 0, "captures": "electron", "zero_phonon_line_eV": 1.01, "relaxation_energy_eV": 0.41, "mean_phonon_energy_meV": 29, "huang_rhys_factor": 14.1, "classical_barrier_to_nonradiative_capture_eV": 0.22, "emission_peak_if_radiative_eV": 0.6, "emission_width_at_300_K_eV": 0.36}}, "structure": {"cell": {"a": 7.275, "b": 3.821, "c": 9.247, "beta": 106.5}, "sites": [["Ag", "2e", 0.112, 0.25, 0.0909], ["Ca", "2e", 0.26, 0.25, 0.7899], ["Sc", "2e", 0.6886, 0.25, 0.6536], ["S", "2e", 0.0659, 0.25, 0.3445], ["S", "2e", 0.567, 0.25, 0.3654], ["S", "2e", 0.6905, 0.25, 0.9583]], "relaxed_in": "r²SCAN", "starting_structure": "a calculated one from the Open Quantum Materials Database"}, "ground_state": {"method": "r²SCAN", "program": "our DFT code", "energy_above_hull_meV_per_atom": 80, "magnetic_order": "none"}, "notes_on_the_results": {"notes": ["Aligned by the mean electrostatic potential, HSE06's valence-band top lies 0.38 eV below r²SCAN's, and its conduction-band bottom 0.25 eV above r²SCAN's, whose gap is 0.93 eV with the supercell's settings. Unless it is said below, a deep level stays put while those edges move, so its depth changes by that edge's shift.", "No positive state was found to be stable in the gap (though the crossing (+1/0) lies only 0.42 eV inside the valence band).", "At a charge of −1, with four unpaired electrons and 91% of the atoms' spin on one Fe, it has 5 S at 2.33 to 2.76 Å and 2 Ag at 2.82 Å, where Sc had 6 S at 2.56 to 2.81 Å and 2 Ag at 3.06 Å (of which 1 S is now 3.93 Å away), and lies 0.5 Å off the site, and one S atom has moved 0.7 Å away from the defect's site. At a charge of −2, with three unpaired electrons and 88% of the atoms' spin on one Fe, it has 3 S at 2.29 Å and 2 Ag at 2.83 to 2.98 Å, where Sc had 6 S at 2.56 to 2.81 Å and 2 Ag at 3.06 Å (of which 3 S are now 3.27 to 3.89 Å away), and lies 1.0 Å off the site, and one Ag atom has moved 1.1 Å towards the defect's site. At a charge of 0, with five unpaired electrons and 82% of the atoms' spin on one Fe, it has 5 S at 2.29 to 2.62 Å and 2 Ag at 2.83 Å, where Sc had 6 S at 2.56 to 2.81 Å and 2 Ag at 3.06 Å (of which 1 S is now 3.89 Å away), and lies 0.4 Å off the site, and one S atom has moved 0.7 Å away from the defect's site.", "These energies put the crystal 80 meV per atom above its competing phases of other formulas, so it is taken as level with them, which narrows the chemical potentials' range or fixes them.", "At a charge of 0 the defect can capture an electron from the conduction-band bottom, which frees 1.01 eV. The atoms then move, by 1.8 amu^½ Å in mass-weighted distance, and give 0.41 eV to phonons, so the emission peaks at 0.60 eV. Of that relaxation, 0.20 eV is the correction for the cell's size, mostly for the ions' polarisation beyond it. The motion and its forces are only those within the cell. By the forces that set off that motion, the phonons' mean energy is 29 meV, and so the Huang–Rhys factor is 14. That makes the band 0.25 eV wide at half its height in the cold, and 0.36 eV at 300 K. The two states' parabolas cross 0.22 eV up, which is the classical barrier to capture without light. Any error in HSE06's gap passes into these energies. Stiff modes rule the phonons' mean energy, so the Huang–Rhys factor is a lower bound. This isn't the light of a transition within Fe's own d or f shells, which wasn't calculated. In our tests in GaN, this method's emission peaks were 0.15 to 0.9 eV too low.", "At a charge of +1 at least one starting structure didn't settle, or rearranged the whole cell, and is left out. Where Fe has a partly filled d or f shell, its levels are less sure, since r²SCAN misplaces such a shell. That near the conduction-band bottom, and at so high a charge, (−1/−2) may not lie in the gap at all, given the error of the correction for the cell's size.", "With the Fermi level less than 0.42 eV below the conduction-band bottom its energy is below zero, so it would form until it had pushed the Fermi level back. No growth is in equilibrium with so unstable a crystal. Its own atoms' chemical potentials are on average 0.08 eV higher than those that are used, and one element's may be many times that, which would shift the formation energies, but not the levels.", "At a charge of +1 and −3, where it isn't stable, the last carriers may be the band's own, which only so small a cell holds near the defect. The level (−1/−2) lies inside r²SCAN's own conduction band, and would leave the gap if it moved with that edge to HSE06's. Only the nearest neighbours are listed, so longer bonds may be left out."]}, "run_times": {"this_property": ["Our DFT code, r²SCAN single point (12 atoms, 36 k-points): 8 s on 4 vCPUs (AMD EPYC).", "Our DFT code, HSE06 single point with band energies (12 atoms, 70 k-points, bands at 2 k-points): 2.1 min on 16 vCPUs (AMD EPYC).", "Our DFT code, r²SCAN single point with band energies (12 atoms, 80 k-points, bands at 4 k-points): 8 s on 4 vCPUs (AMD EPYC).", "Our DFT code, r²SCAN DFPT Γ-point phonons, permittivity and Born charges with their ground state (12 atoms, 96 k-points, further k-points of its own for the field's response): 1.7 min on 16 vCPUs (AMD EPYC).", "pydefect, finite-size charge corrections, 30 runs: 2 to 3 s each on 4 vCPUs (AMD EPYC), summing to 79 s.", "Its runs, timed or not, include those on the perfect crystal, and any on an element, but not those behind its hull of competing phases."]}}